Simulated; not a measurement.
{"formula": "Cs2SiH5F", "space_group": "I4mm", "property": "effective masses", "method": {"name": "r²SCAN without spin–orbit coupling or phonons, as the bare bands' conductivity masses, averaged over each edge's carriers at 300 K", "program": "The DFT code and BoltzTraP2 26.3.1", "known_error": "In our tests against HSE06 with spin–orbit coupling, r²SCAN's mean masses were 8% off for the electrons of 12 semiconductors and 13% off for the holes of nine, which were mostly too light."}, "notes": ["A carrier's mass is the harmonic mean over directions.", "The distance to the next band is the least at one k-point, among the states within 0.1 eV of the edge.", "A density-of-states mass gives the effective density of states at 300 K, and can lie under the conductivity mass where a band isn't parabolic.", "Coordinates of k are in the reciprocal axes of the conventional cell.", "The remaining notes are on the crystal's structure and ground state.", "The gap in r²SCAN is typically 20 to 30% too narrow, by our tests."], "values": {"electron_mass_mₑ": 0.57, "electron_masses_by_direction_mₑ": {"in the ab plane": 0.55, "along c": 0.61}, "electron_density_of_states_mass_mₑ": 0.56, "effective_density_of_conduction_states_at_300_K_per_cm3": 1.1e+19, "conduction_bottom_at": "Γ", "distance_to_the_next_conduction_band_eV": 2.29, "hole_mass_mₑ": 2.9, "hole_masses_by_direction_mₑ": {"in the ab plane": 3.0, "along c": 2.8}, "hole_density_of_states_mass_mₑ": 2.6, "effective_density_of_valence_states_at_300_K_per_cm3": 1e+20, "valence_top_at": "zone-boundary point k = (0, 0, 1)", "distance_to_the_next_valence_band_eV": 1.29}, "structure": {"cell": {"a": 6.086, "c": 8.633}, "sites": [["Cs", "4b", 0, 0.5, 0], ["Si", "2a", 0, 0, 0.2408], ["H", "2a", 0, 0, 0.0573], ["H", "8c", 0.1847, 0.1847, 0.243], ["F", "2a", 0, 0, 0.4472]], "relaxed_in": "r²SCAN", "starting_structure": "a calculated one from the Alexandria database"}, "ground_state": {"method": "r²SCAN", "program": "dft", "energy_above_hull_meV_per_atom": 0, "magnetic_order": "none"}, "run_times": {"this_property": ["r²SCAN single point with band energies, 3 runs (9 atoms, 75 k-points): from 8 s (bands at 51 k-points) to 11 s (bands at 110 k-points) on 4 vCPUs, summing to 28 s.", "r²SCAN single point with band energies, 2 runs (9 atoms, 75 k-points, bands at 320 k-points): 7 to 10 s each on 16 vCPUs (AMD EPYC).", "BoltzTraP2, band interpolation and Boltzmann transport (9 atoms, 2 bands, 161 irreducible k-points): 5 s on 4 vCPUs (AMD EPYC).", "Together these used 6.7 vCPU-minutes."]}}